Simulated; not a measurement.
{"formula": "HfZr3Ni2", "space_group": "Fmm2", "property": "optical response and colour of a metal", "method": {"name": "r²SCAN", "program": "dft", "known_error": "In our tests on 21 metals, its reflectance near 633 nm missed the measured one by 4 percentage points in the median, but by 19 to 28 in copper, TiN and AuAl₂, and in an earlier test by 38 in VN."}, "notes": ["The spectrum is that of independent particles, without local fields or spin–orbit coupling. The free electrons' damping isn't calculated, but taken as 0.1 eV. The transitions between bands are smeared by 0.1 eV, and their lifetimes, which would smooth peaks and dips, are left out.", "A reflectance is a flat surface's at normal incidence, and the colour is that of its mirror reflection in daylight. They and ε are means over polarisations. The film is free-standing and has that mean ε, and the sunlight is AM1.5G. The sphere is far smaller than the wavelength, and a value for a range is a mean over photon energy.", "The lowest plasmon is taken as the first energy at which ε₁ rises through zero with an ε₂ under 2, or under 5 if that zero is sharp. The strongest peak of energy loss can lie far higher. Over 8 eV ε₁ often grazes zero, so the plasmon can be many eV wide, and another zero could have counted. Its energy hasn't been tested against measurement."], "values": {"unscreened_plasma_energy_of_free_electrons_eV": 2.81, "least_unscreened_plasma_energy_over_polarisations_eV": 2.6, "polarisation_of_plasmon_and_onset": "along b", "lowest_plasmon_eV": 17.65, "interband_onset_eV": null, "reflectance_percent": {"450 nm": 55, "550 nm": 61, "633 nm": 65, "650 nm": 65}, "permittivity_at_633_nm": {"ε1": -9.1, "ε2": 24}, "interband_ε2": {"0.5 eV": 119, "0.75 eV": 91, "1 eV": 55, "1.25 eV": 44, "1.5 eV": 34, "2 eV": 23, "3 eV": 14, "5 eV": 7.2}, "plasmonic_quality_−ε1/ε2_at_633_nm": 0.38, "colour_CIELAB": {"L*": 82, "a*": 0, "b*": 6, "C*": 6}, "sunlight_absorbed_by_an_opaque_piece_percent": 34, "daylight_through_a_10_nm_film_percent": 22, "width_of_hyperbolic_range_eV": 0.0, "absorption_of_a_small_sphere_in_water_um2_per_um3": {"400 to 700 nm": 16, "700 to 1350 nm": 3.7}, "mean_interband_ε2_from_800_to_2500_nm": 65}, "structure": {"cell": {"a": 5.224, "b": 8.892, "c": 9.376}, "sites": [["Hf", "4a", 0, 0, 0], ["Zr", "4a", 0, 0, 0.3239], ["Zr", "8c", 0, 0.1655, 0.6618], ["Ni", "8b", 0.25, 0.25, 0.4129]], "relaxed_in": "r²SCAN", "starting_structure": "a calculated one from the Open Quantum Materials Database"}, "ground_state": {"method": "r²SCAN", "program": "dft", "energy_above_hull_meV_per_atom": 11, "magnetic_order": "none"}, "notes_on_the_results": {"notes": ["The free electrons' plasma energy is 2.81 eV (2.6 along a, 3.0 along b and 2.8 along c). The plasmon is given for light polarised along b, where the crystal conducts best. With the transitions between bands, the lowest plasmon lies at 17.65 eV, where that polarisation's ε₁ rises through zero and ε₂, with the free electrons' part, is 0.49.", "For light polarised along b, the ε₂ of the transitions between bands is already over 1 at 0.3 eV, the lowest energy that is looked at, so no onset is given. A clear window, in which it stays under 1 just above the plasmon, is looked for only where the plasmon lies under 5 eV.", "At 633 nm, depending on the polarisation, it reflects 68% along a, 62% along b and 63% along c, a contrast of 6 points.", "The absorption of a small sphere of it in water has no strong, clear peak between 0.5 and 5 eV, but rises to 68 μm² per μm³ by 5 eV. The sphere's plasmon needs ε₁ near −3.5 and a small ε₂.", "From 0.3 eV, the lowest energy that is looked at, to 0.68 eV, ε₁ is negative for one polarisation and positive for another. But to count as hyperbolic it has to be larger in size than ε₂ in both, and no such range is 0.05 eV wide. Within that stretch it comes nearest at 0.40 eV, where ε is 46 + 124i along a, −37 + 156i along b and −36 + 178i along c."]}, "run_times": {"this_property": ["r²SCAN single point with independent-particle optics (6 atoms, 576 k-points, 63 empty bands, k·p interpolation between the k-points): 32 min on 4 vCPUs (AMD EPYC)."]}}